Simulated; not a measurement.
{"formula": "ZrNCl", "space_group": "R-3m", "property": "orbital make-up of the electronic states", "method": {"name": "r²SCAN+rVV10, with Löwdin's projections of the states", "program": "our DFT code", "known_error": "In our tests on 61 crystals, our DFT code and VASP agreed within 0.05 eV on a centre and 1 point on a share nine times in ten, but another choice of orbitals often changes a share by 10 to 60% of itself, and typically moves a centre by 0.1 eV, or by 0.3 for an early metal's d and 0.7 for a metal's p."}, "notes": ["Our DFT code projects the states on free atoms' orbitals, made orthogonal by Löwdin's method, and our own script averages over energy, so counts and shares are approximate.", "A shell's centre is the mean energy of the middle 80% of its filled states, over all its element's atoms, and its marks are the means around their 10% and 90% points. Its count includes its share of the bonds, so a formally empty shell has one too.", "What a shell has below the lowest energy that is counted, as in the 2s bands of N, O and F, is left out, so its count can be short.", "Energies are from the valence-band top, and states are counted down to −12 eV. A shell may have gaps between its marks, so its centre is a mean and needn't be a level. Weight in a distant band can pull a mark far out, and the centre too.", "The shares of the highest filled and the lowest empty state are means over any states that are degenerate with them. Those within 0.3 eV can differ, since a flatter band nearby can outweigh that state.", "The rest of the states lies in shells that aren't named, such as most elements' outer s, or in no orbital, as between the atoms. Most metals' empty p shells aren't projected on, so their neighbours' counts and shares take in part of that weight.", "The remaining notes are on the crystal's structure and ground state.", "The gap in r²SCAN+rVV10 is typically 20 to 30% too narrow, by our tests."], "caution": "The crystal's structure or ground state is in some doubt; see the notes after the results.", "values": {"filled_shells": {"Zr 4d": {"electrons_per_atom": 2.0, "centre_eV": -3.27, "lower_mark_eV": -4.6, "upper_mark_eV": -1.3}, "N 2p": {"electrons_per_atom": 4.1, "centre_eV": -2.52, "lower_mark_eV": -4.4, "upper_mark_eV": -0.7}, "Cl 3p": {"electrons_per_atom": 5.4, "centre_eV": -3.05, "lower_mark_eV": -4.4, "upper_mark_eV": -1.6}}, "shares_within_0.3_eV_of_the_valence_band_top_percent": {"N 2p": 69, "Cl 3p": 19, "Zr 4d": 7, "the rest": 5}, "shares_within_0.3_eV_of_the_conduction_band_bottom_percent": {"Zr 4d": 83, "N 2p": 9, "Cl 3p": 5, "the rest": 2}, "shares_of_the_highest_filled_state_percent": {"N 2p": 73, "Cl 3p": 19, "Zr 4d": 3, "the rest": 5}, "shares_of_the_lowest_empty_state_percent": {"Zr 4d": 83, "N 2p": 8, "Cl 3p": 7, "the rest": 2}}, "structure": {"cell": {"a": 3.605, "c": 27.67}, "sites": [["Zr", "6c", 0, 0, 0.1193], ["N", "6c", 0, 0, 0.1976], ["Cl", "6c", 0, 0, 0.3876]], "relaxed_in": "r²SCAN+rVV10", "starting_structure": "a measured one from the Crystallography Open Database"}, "ground_state": {"method": "r²SCAN+rVV10", "program": "our DFT code", "energy_above_hull_meV_per_atom": 0, "magnetic_order": "none"}, "notes_on_the_results": {"notes": ["The remaining notes are on the crystal's structure and ground state.", "Learned potentials relaxed some other structures of this formula and put them higher, and DFT didn't calculate them, so one may still be lower."]}, "run_times": {"this_property": ["Our DFT code, r²SCAN+rVV10 single point with density of states (6 atoms, 8×8×8 k-mesh, 18×18×18 k-mesh for the density of states): 12 s on 16 vCPUs (AMD EPYC)."]}}